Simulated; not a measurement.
{"material": "amorphous Ni₇₃Si₂₇", "nominal_atomic_percent": {"Ni": 73.0, "Si": 27.0}, "how_its_cells_were_made": "The learned potential PET-MAD-S 1.6 cooled 6 melts of about 100 atoms (starting temperature 1600 to 2000 K) at 19 to 180 K/ps, with its pressure corrected to DFT's, to 45% of their starting temperature, and then to 300 K in a few ps. VASP, in r²SCAN at one k-point, with collinear spin from a ferromagnetic start, then relaxed each glass's atoms and volume at 0 K. So fast a quench leaves more disorder than a real glass has, and the composition may really crystallise or unmix.", "cell": "Number 3 of 6. One cell's values scatter about the glass's.", "atoms_in_the_cell": {"Ni": 73, "Si": 27}, "structure": {"method": "A learned potential's quench, relaxed in r²SCAN by VASP.", "cubic_cell_side_angstrom": 10.277, "positions_angstrom": {"Ni": [[2.66, 3.63, 2.79], [5.57, 9.86, 1.94], [2.8, 3.24, 0.33], [7.03, 9.51, 10.18], [0.72, 3.13, 9.22], [2.84, 3.29, 7.99], [3.3, 7.28, 9.48], [4.06, 6.27, 5.03], [5.97, 5.32, 3.84], [9.61, 8.21, 2.15], [7.16, 9.42, 4.11], [5.64, 4.97, 6.27], [2.45, 0.02, 7.55], [10.01, 1.39, 0.64], [8.53, 7.76, 6.1], [1.84, 7.31, 5.61], [1.36, 8.94, 9.28], [3.11, 9.83, 2.59], [2.28, 7.88, 1.32], [10.08, 6.01, 4.94], [2.26, 9.74, 5.03], [10.1, 5.37, 9.44], [8.68, 1.66, 7.01], [9.42, 9.39, 10.24], [9.4, 7.66, 8.56], [0.39, 4.4, 3.22], [1.27, 6.85, 8.08], [7.13, 1.73, 0.9], [7.45, 5.77, 8.13], [9.28, 5.46, 1.53], [0.47, 0.91, 5.62], [9.49, 3.41, 5.26], [8.05, 7.07, 3.7], [4.05, 1.42, 8.73], [5.18, 2.67, 7.01], [3.32, 5.83, 7.33], [6.21, 6.32, 1.72], [6.98, 4.02, 1.85], [5.05, 4.69, 8.55], [3.38, 9.83, 0.18], [5.25, 3.13, 0.15], [5.31, 7.89, 3.39], [3.1, 1.7, 6.05], [1.62, 5.47, 1.08], [7.0, 3.1, 8.7], [9.16, 3.9, 7.75], [8.71, 3.51, 0.03], [1.12, 6.86, 3.07], [0.44, 8.99, 6.78], [7.1, 3.23, 4.25], [8.88, 2.79, 2.39], [8.5, 9.72, 7.98], [3.6, 6.06, 2.65], [8.67, 1.24, 4.23], [6.65, 1.24, 5.62], [0.24, 0.71, 8.37], [4.87, 9.2, 8.58], [0.4, 10.16, 3.27], [4.72, 2.93, 4.36], [4.48, 1.79, 2.1], [4.77, 0.3, 4.3], [1.17, 4.78, 6.8], [4.33, 8.6, 5.65], [5.7, 6.95, 9.69], [5.3, 7.11, 7.31], [1.86, 1.51, 1.77], [6.53, 9.21, 6.51], [7.87, 5.39, 5.65], [1.67, 3.2, 5.0], [4.15, 5.36, 0.43], [8.09, 7.1, 0.2], [6.46, 0.8, 8.24], [8.4, 0.09, 2.08]], "Si": [[0.51, 3.51, 1.18], [4.74, 0.36, 6.71], [1.05, 9.74, 1.17], [6.35, 7.18, 5.31], [2.3, 5.09, 9.22], [8.45, 1.31, 9.32], [0.27, 7.25, 0.3], [3.02, 7.98, 3.77], [5.32, 0.76, 0.06], [7.29, 8.36, 1.93], [3.61, 4.04, 6.01], [7.28, 3.37, 6.49], [4.54, 7.86, 1.13], [8.69, 10.01, 5.8], [7.1, 8.06, 8.39], [4.78, 4.09, 2.25], [2.86, 1.46, 3.84], [0.72, 2.56, 7.04], [0.38, 2.11, 3.52], [2.07, 5.34, 4.42], [6.6, 1.29, 3.19], [6.8, 4.98, 10.14], [10.21, 8.27, 4.5], [8.44, 4.86, 3.52], [9.58, 5.99, 7.14], [2.01, 1.24, 9.64], [3.0, 8.16, 7.43]]}}, "density": {"method": "The volume that VASP's r²SCAN gave after the learned potential's quench.", "known_error": "Against 31 measured amorphous metals it was 3% high on average, and its root-mean-square error in a change was 9%.", "g_per_cm3": 7.71}}